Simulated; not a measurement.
{"formula": "CrGeOS", "space_group": "Amm2", "property": "band gap", "method": {"name": "HSE06, without phonons or spin–orbit coupling", "program": "dft", "known_error": "In our tests HSE06 left no gap in two magnets that are measured to have one of about 1 eV or more."}, "notes": ["The calculation keeps the crystal's symmetry, so it could miss a gap that needs orbitals or charges to order, or atoms to pair.", "The remaining notes are on the crystal's structure and ground state.", "Without a U, r²SCAN+rVV10 can turn an insulating sulfide or selenide with moments into a metal, as r²SCAN did GaV₄S₈ in our tests, though most such metals had no gap in HSE06 either.", "r²SCAN+rVV10 can give a metal moments that are too large, or that the real one lacks, and can choose the wrong order."], "caution": "The crystal's structure or ground state is in some doubt; see the notes after the results.", "values": {"band_gap_eV": 0.0}, "structure": {"cell": {"a": 2.946, "b": 3.163, "c": 12.816}, "sites": [["Cr", "2a", 0, 0, 0], ["Ge", "2b", 0.5, 0, 0.2891], ["O", "2b", 0.5, 0, 0.8886], ["S", "2b", 0.5, 0, 0.5878]], "relaxed_in": "r²SCAN+rVV10", "starting_structure": "a calculated one from the Alexandria database"}, "ground_state": {"method": "r²SCAN+rVV10", "program": "dft", "energy_above_hull_meV_per_atom": 459, "band_gap_eV": 0.0, "magnetic_order": "antiferromagnetic"}, "notes_on_the_results": {"notes": ["The remaining notes are on the crystal's structure and ground state.", "Another structure of this formula, one from Alexandria in space group Cm, lies 72 meV per atom below the crystal."]}, "run_times": {"this_property": ["HSE06 single point with band energies, 2 runs (8 atoms, 147 k-points, bands at 10 k-points, spin-polarised): 32 to 49 s each on 16 vCPUs (AMD EPYC).", "PBEsol+U single point, 2 runs (8 atoms, 30 k-points, spin-polarised): 5 s each on 4 vCPUs (AMD EPYC).", "PBEsol+U search for the lowest filling of the orbitals (8 atoms, 30 k-points, spin-polarised, light settings): 18 s on 4 vCPUs (AMD EPYC).", "Together these used 23 vCPU-minutes."]}}